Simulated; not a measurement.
{"formula": "V2O3", "space_group": "P1", "property": "altermagnetism and spin splitting", "method": {"name": "r²SCAN+U (U = 1 eV on V)", "program": "dft", "known_error": "Its classing of a given order agreed with a second analysis for all 137 antiferromagnets in our tests, so it is as sure as the calculated order and structure."}, "notes": ["These values belong to the calculated collinear order, which may well not be the real one, and another order would have others.", "The remaining notes are on the crystal's structure and ground state.", "In our tests on oxides, the gap in r²SCAN with a U missed measured ones by 0.5 eV on average, and was about as often too wide as too narrow.", "r²SCAN+U can choose the wrong magnetic order, or give one to a crystal that really has none.", "With a U, an order of the d orbitals can distort a crystal far more than it really does."], "caution": "The crystal's structure or ground state is in some doubt; see the notes after the results.", "structure": {"cell": {"a": 2.984, "b": 5.089, "c": 7.014, "alpha": 94.64, "beta": 102.21, "gamma": 90.37}, "sites": [["V", "1a", 0, 0, 0], ["V", "1a", 0.153, 0.4278, 0.324], ["V", "1a", 0.4472, 0.4882, 0.914], ["V", "1a", 0.7965, 0.9592, 0.5875], ["O", "1a", 0.0299, 0.6508, 0.0884], ["O", "1a", 0.2155, 0.1115, 0.4521], ["O", "1a", 0.4048, 0.8348, 0.8028], ["O", "1a", 0.5562, 0.2244, 0.1262], ["O", "1a", 0.7125, 0.6168, 0.4533], ["O", "1a", 0.8945, 0.2654, 0.8008]], "relaxed_in": "r²SCAN+U (U = 1 eV on V)", "starting_structure": "a calculated one from the Open Quantum Materials Database"}, "values": {"is_altermagnet": false, "largest_spin_moment_within_a_sphere_μB": 1.48}, "measured": ["Measured on V2O3 (C2/c): ordered moment 1.2 μB (for V, neutron diffraction).", "Measured on V2O3 (phase not stated): ordered moment 1.2 μB (for V, antiferromagnetic phase).", "Measured on V2O3 (monoclinic, C2/c): ordered moment 1.2 μB (for V, neutron diffraction)."], "ground_state": {"method": "r²SCAN+U", "program": "dft", "energy_above_hull_meV_per_atom": 60, "magnetic_order": "antiferromagnetic", "kind_of_order_is_decided_in_this_method": false}, "notes_on_the_results": {"notes": ["In the calculated order, spins are parallel out to 2.82 Å, and opposed in all of the V1–V3 pairs at 2.98 Å and in all of the V1–V2 pairs at 2.98 Å. An element's sites are numbered as they come in the structure. The real crystal's pattern can be another.", "It isn't an altermagnet, since a translation takes one spin's atoms to the other's, which makes the two spins' bands the same at every k-point. None of the orders that were searched is one.", "The remaining notes are on the crystal's structure and ground state.", "The crystal's structure is within 0.1 Å of space group Cm.", "The crystal's relaxation began in space group Cm with 10 atoms in the primitive cell, and didn't keep that symmetry.", "The crystal lies 60 meV per atom above another structure of this formula, a measured one (COD 1532125) in space group C2/c.", "The magnetic order is undecided, since the lowest states are too close to rank with confidence.", "In rougher runs, whose k-points may differ, another magnetic order lies level with the one that is given, and has a gap in r²SCAN+U that is about 0.4 eV narrower.", "Against the structure on which the magnetic orders were first compared, the lowest one's relaxation strains the crystal by up to 1.6% and shifts atoms by up to 0.06 Å."]}}